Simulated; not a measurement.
{"formula": "Bi2Ru2O7", "space_group": "Fd-3m", "property": "band gap", "method": {"name": "HSE06, without phonons or spin–orbit coupling", "program": "dft", "known_error": "In our one test on a magnet of a 4d or 5d metal HSE06's gap was about 2 eV wider than the measured one, and in 44 magnetic insulators of 3d metals it missed by 0.7 eV on average."}, "notes": ["Spin–orbit coupling, which is left out, may narrow or close this gap.", "In our tests on 266 insulators with bismuth, it took 0.45 eV off the gap in the median, and up to 1.7.", "HSE06 with spin–orbit coupling isn't set up here for magnets.", "The remaining notes are on the crystal's structure and ground state.", "Without a U, r²SCAN can turn an insulating oxide or halide with moments into a metal.", "The magnetic orders were compared without spin–orbit coupling, which is strong on Ru, and can change which is lowest.", "r²SCAN can give a metal moments that are too large, or that the real one lacks, and can choose the wrong order."], "caution": "Some of these results are doubtful; see the notes after them.", "values": {"band_gap_eV": 0.77, "gap_type": "indirect", "least_direct_gap_eV": 1.01, "least_direct_gap_at": "Γ", "band_gap_with_spin_orbit_eV": null}, "structure": {"origin_choice": 2, "cell": {"a": 10.333}, "sites": [["Bi", "16c", 0, 0, 0], ["Ru", "16d", 0.5, 0.5, 0.5], ["O", "8a", 0.125, 0.125, 0.125], ["O", "48f", 0.4221, 0.125, 0.125]], "relaxed_in": "r²SCAN", "starting_structure": "a calculated one from the Materials Project"}, "ground_state": {"method": "r²SCAN", "program": "dft", "energy_above_hull_meV_per_atom": 8, "band_gap_eV": 0.0, "band_gap_with_spin_orbit_eV": 0.0, "magnetic_order": "antiferromagnetic"}, "notes_on_the_results": {"notes": ["HSE06 can hold up moments and open a false gap in a compound of a 4d or 5d metal that is really a metal, as many ruthenates and molybdates are.", "The structure was relaxed as a metal's, since r²SCAN leaves it no gap.", "The remaining notes are on the crystal's structure and ground state.", "Two compounds that might be among its lowest competing phases, Bi₁₅Ru₁₆O₅₅ (from the Materials Project, space group Cm, with 172 atoms in its primitive cell) and Bi₁₆Ru₁₆O₅₅ (from the Materials Project, space group R-3m, with 174 atoms in its primitive cell), went uncalculated, so the energy above the hull may be too low.", "In its magnetic order, a distortion shifts atoms by up to 0.01 Å, which is averaged out in the structure that is given."]}, "run_times": {"this_property": ["HSE06 single point with band energies (22 atoms, 75 k-points, bands at 7 k-points, spin-polarised): 17 min on 16 vCPUs (Intel Xeon).", "HSE06 single point with band energies (22 atoms, 75 k-points, bands at 8 k-points, spin-polarised): 7.8 min on 32 vCPUs (Intel Xeon).", "PBEsol+U single point, 2 runs (22 atoms, 2×2×2 k-mesh, spin-polarised): 11 to 14 s each on 4 vCPUs (Intel Xeon).", "PBEsol+U search for the lowest filling of the orbitals (22 atoms, 2×2×2 k-mesh, spin-polarised, light settings): 89 s on 4 vCPUs (Intel Xeon).", "Together these used 8.8 vCPU-hours."]}}